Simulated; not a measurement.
{"formula": "KNd2NbO6", "space_group": "C2/m", "property": "quasiparticle band gap", "method": {"name": "G₀W₀ from r²SCAN, without phonons or spin–orbit coupling", "program": "our DFT code", "known_error": "In our tests on 47 oxides of early transition metals, G₀W₀ from r²SCAN was nearly always too wide: by 0.3 eV on average against ten band gaps, and by 1.2 against 37 edges of absorption. With Ti, V or Cr that is probably partly because our basis is incomplete."}, "notes": ["The 4f electrons of Nd are held in the core, so this is the gap between the other bands, and any 4f level inside it is missed. There is no harder PAW file with that core, so every run has the usual one for Nd.", "Excitons absorb light below this gap: by some tens of meV in a covalent semiconductor, by up to several tenths of an eV in an oxide, and by 1 to 4 eV where molecular ions or separate groups, such as NO₂⁻ or VO₄³⁻, hold them.", "Our DFT code gives the quasiparticle levels, and our own scripts extrapolate them in plane waves and k-points and interpolate them onto a denser mesh of k-points.", "Coordinates of k are in the reciprocal axes of the conventional cell.", "The remaining notes are on the crystal's structure and ground state.", "Nd is calculated as trivalent, with its 4f electrons held in the core, so their moment and levels are left out. Its PAW file is pslibrary's, regenerated with an added f projector that was set by agreement with VASP."], "values": {"band_gap_eV": 5.71, "gap_type": "indirect", "valence_top_at": "Γ", "conduction_bottom_at": "zone-boundary point k = (1, 0, −0.5)", "least_direct_gap_eV": 5.83, "least_direct_gap_at": "near k = (0.8, 0, −0.62)", "numerical_error_eV": 0.09, "quasiparticle_weight_at_valence_top": 0.76, "quasiparticle_weight_at_conduction_bottom": 0.83, "gap_between_the_same_states_in_r²SCAN_eV": 4.09, "gap_between_the_same_states_with_bare_exchange_eV": 13.6}, "structure": {"cell": {"a": 12.594, "b": 5.717, "c": 8.751, "beta": 105.9}, "sites": [["K", "4i", 0.1151, 0, 0.4794], ["Nd", "4i", 0.1296, 0, 0.9293], ["Nd", "4i", 0.4111, 0, 0.7958], ["Nb", "4i", 0.3415, 0, 0.298], ["O", "4g", 0, 0.2507, 0], ["O", "4i", 0.325, 0, 0.5], ["O", "8j", 0.0483, 0.2676, 0.7071], ["O", "8j", 0.2359, 0.2331, 0.168]], "relaxed_in": "r²SCAN", "starting_structure": "a calculated one from the Materials Project"}, "ground_state": {"method": "r²SCAN", "program": "our DFT code", "energy_above_hull_meV_per_atom": 0, "band_gap_eV": 4.09, "magnetic_order_without_4f_moments": "none"}, "notes_on_the_results": {"notes": ["On 24 k-points, with the screening and the empty bands cut off at 100 eV, G₀W₀'s gap is an unconverged 5.29 eV. Extrapolating the mesh, from 9 and 24 points, changes that by 0.00 eV. Extrapolating the basis, by runs with harder PAW files and cutoffs of up to 260 eV on a coarser mesh, and by a remainder that is fitted to higher cutoffs in small cells, changes it by +0.42 eV. The numerical error is about ±0.09 eV, mostly from the basis."]}, "run_times": {"this_property": ["Our DFT code, G₀W₀@r²SCAN quasiparticle energies with their ground state, 4 runs (20 atoms): from 56 s (3 k-points, 768 bands, 100 eV screening cutoff) to 3.5 min (3 k-points, 1,538 bands, 165 eV screening cutoff) on 4 vCPUs (Intel Xeon), summing to 7.0 min.", "Our DFT code, G₀W₀@r²SCAN quasiparticle energies with their ground state, 2 runs (20 atoms): 1.8 min (24 k-points, 768 bands, 100 eV screening cutoff) and 2.8 min (3 k-points, 2,964 bands, 260 eV screening cutoff) on 16 vCPUs (Intel Xeon).", "Our DFT code, r²SCAN single point with band energies (20 atoms, 30 k-points, bands at 8 k-points): 35 s on 4 vCPUs (Intel Xeon).", "Together these used 1.7 vCPU-hours."]}}